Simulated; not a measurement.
{"material": "amorphous SiO₂/largely crystalline HfO₂ with an oxide layer of 75% P and 25% La", "family": "dipole layers between amorphous silica and largely crystalline hafnia", "design": {"dopant": "La", "codopant": "P", "share": 75}, "added_cations_1e14_per_cm2": {"La": 1.81, "P": 5.44}, "method": "Learned potentials made this structure. NEP89 quenched the two films, and PET-MAD relaxed them, and then, with every mass set to 25 u, melted the middle of the stack at 5000 K, held it at 3200 K for 4.5 ps, cooled it to 1400 K in 9 ps and then to 100 K, and relaxed it. r²SCAN at 500 eV (PAW, Γ point, dipole correction) then relaxed it for up to 12 steps, towards 0.12 eV/Å. Atoms tagged 0 stayed where the potentials put them, and those tagged 2 moved as one body. The undoped stacks' and crystalline oxides' values were calculated beforehand in the DFT code, with the same PAW files. A threshold shift is the vacuum step of a blank, which is the same stack with a layer of HfO₂, less this stack's. In trials with P alone, no chain of bonds joined the silica to the hafnia in 3 of 16 cells. The shift of such a cell is that of two separate faces with the oxide between them, and not of a bonded gate stack.", "check_against_measurements": "This method missed its check: for six elements, differences between mean shifts were 0.32 V off, where 0.25 was allowed and predicting no change gives 0.44. That supports a large change's direction, and not its size. The other quantities are unchecked. No measured shift was compared for P.", "limits": "There is no silicon channel, gate metal or fixed charge, and the layer was put at the interface by hand. The potentials have no explicit long-range electrostatics. PET-MAD's energies favour large dipoles more than r²SCAN's do, so it probably exaggerates differences between layers. The slab's free faces can set its gap. The melt's height is fixed by an assumed volume for each oxide, which the added thickness mostly repeats.", "note": "This is one small glass. Its step scatters from glass to glass by 0.6 to 1.2 V, depending on the layer, so only the mean of many is a prediction. A state's shares are as the DFT code divides it among the atoms, and another division would give other shares.", "zero_of_the_shifts": "The blank only adds HfO₂ to HfO₂, which should shift nothing, yet its vacuum step lies 0.26 ± 0.05 V from that of the stack with no layer, for an unknown cause. So the zero of these shifts is unsure by about that much, and those from the blank were mostly more negative than the measured ones.", "threshold_shift_of_all_cells_V": {"mean": -0.51, "standard_error": 0.103, "cells": 127, "mean_from_the_stack_with_no_layer": -0.246}, "r2SCAN": {"vacuum_step_hafnia_less_silica_eV": -2.868, "slab_gap_eV": 3.145, "highest_filled_state_shares": {"Si": 0.04, "O": 0.96, "Hf": 0.01, "La": 0.0, "P": 0.0}, "lowest_empty_state_shares": {"Si": 0.0, "O": 0.4, "Hf": 0.6, "La": 0.0, "P": 0.0}, "threshold_shift_V": 1.906, "largest_force_left_eV_per_angstrom": 0.117, "dopants": {"La": {"effective_coordination_number": 4.25, "oxygen_bond_angstrom": 2.367, "share_of_its_oxygens_on_Si": 0.09, "share_of_its_oxygens_on_Hf": 0.64}, "P": {"effective_coordination_number": 3.89, "oxygen_bond_angstrom": 1.535, "share_of_its_oxygens_on_Si": 0.22, "share_of_its_oxygens_on_Hf": 0.57}}, "Si_O_Si_bridges": 43, "oxygens_on_one_Si": 10, "O_O_bonds": 0}, "structure_from_the_learned_potentials": {"cell_angstrom": [10.5, 10.5, 30.0], "elements": "Si O Si O O Si Si O Si O O O O Si O Si O O O O Si O Si O O Si Si Si O O O O Si O O Si O O O Si O O O Si O Si O O O O O O O Si Si O O O O O O O Si Si Si O Si O O Si O O Hf Hf Hf Hf Hf O O O Hf Hf O Hf Hf O O O O O O Hf O O O O O O Hf Hf O Hf O O O O O O Hf O O O Hf O Hf O Hf Hf O O O O O Hf O Hf O O O O O Hf Hf O Hf Hf O O O O O O O O O O O O O La O La O P P O O P P O O O O P O O P O O O", "tags": "11110010100100000000010111100001010100101010001010110011000111111111001122212222211122112112121211111212111212122212112122121212122112212111212211111111111111111111111111", "positions_angstrom": [[7.802, 5.088, 8.824], [3.105, 3.589, 13.485], [3.17, 0.883, 10.606], [3.56, 1.607, 12.01], [0.617, 8.298, 5.641], [5.634, 7.336, 8.321], [6.723, 4.66, 11.638], [6.863, 6.361, 8.771], [8.669, 9.813, 10.946], [8.092, 10.269, 7.717], [0.619, 5.64, 5.776], [4.926, 7.907, 9.62], [3.835, 1.949, 5.15], [0.667, 4.243, 6.607], [4.625, 6.351, 7.495], [8.202, 0.136, 6.123], [4.425, 3.103, 7.392], [7.179, 9.641, 5.311], [0.771, 4.534, 8.205], [8.822, 2.155, 8.351], [4.677, 1.736, 8.23], [7.472, 4.282, 10.235], [8.435, 2.931, 6.984], [5.477, 8.52, 12.138], [7.422, 6.261, 15.245], [1.597, 7.531, 11.055], [4.33, 2.802, 12.727], [1.352, 7.004, 6.237], [7.817, 1.752, 6.0], [5.42, 7.312, 5.149], [9.778, 3.491, 6.284], [1.706, 8.62, 9.865], [3.579, 0.453, 5.794], [7.68, 4.519, 12.968], [2.006, 3.444, 6.174], [6.874, 7.722, 11.918], [9.753, 10.49, 5.642], [1.272, 7.04, 7.87], [6.21, 3.599, 18.45], [5.799, 8.831, 5.715], [3.853, 9.949, 10.741], [2.869, 7.014, 5.688], [0.954, 2.259, 12.842], [7.788, 0.97, 8.766], [6.238, 1.427, 8.554], [0.658, 9.84, 6.138], [9.28, 5.808, 8.828], [2.009, 0.063, 5.584], [9.904, 9.723, 9.916], [0.725, 9.852, 7.748], [7.849, 0.584, 10.33], [7.735, 8.468, 10.744], [3.978, 0.544, 7.372], [3.627, 3.347, 5.996], [10.33, 5.015, 15.091], [1.664, 0.683, 10.015], [5.976, 8.555, 7.308], [4.214, 4.76, 5.397], [7.401, 4.099, 7.507], [10.11, 6.321, 14.275], [9.144, 9.904, 12.463], [3.902, 1.902, 9.605], [7.591, 4.857, 14.552], [0.421, 5.967, 8.841], [4.316, 8.438, 11.01], [6.357, 6.218, 11.542], [0.884, 9.895, 9.362], [0.696, 7.952, 12.293], [4.566, 9.791, 5.233], [4.319, 6.324, 5.893], [3.158, 7.414, 11.509], [0.967, 6.197, 10.338], [6.866, 4.396, 23.319], [9.453, 2.642, 24.418], [4.203, 9.645, 24.41], [2.922, 1.333, 16.818], [9.456, 9.642, 24.415], [8.306, 0.896, 24.843], [5.457, 6.143, 22.834], [2.735, 6.145, 23.03], [1.619, 4.396, 23.322], [7.66, 6.095, 20.3], [7.299, 6.221, 18.488], [2.434, 2.131, 19.91], [9.452, 6.141, 24.417], [5.497, 4.398, 24.794], [10.023, 0.955, 17.005], [4.026, 0.419, 20.315], [0.247, 7.898, 24.784], [4.405, 5.863, 19.389], [5.187, 2.101, 13.981], [1.62, 7.896, 23.314], [2.846, 8.52, 18.488], [8.305, 4.396, 24.846], [4.631, 0.322, 16.979], [0.246, 4.391, 24.791], [8.265, 2.525, 19.945], [2.763, 2.92, 18.015], [4.411, 6.677, 21.095], [6.192, 2.683, 20.321], [1.58, 0.811, 21.201], [6.868, 7.89, 23.315], [4.191, 3.234, 20.065], [2.732, 2.648, 23.034], [6.589, 0.933, 21.285], [9.874, 9.059, 15.31], [4.038, 8.525, 20.854], [0.208, 2.638, 22.836], [2.354, 9.629, 20.201], [7.987, 6.141, 23.024], [9.374, 4.959, 20.608], [5.454, 2.654, 22.834], [6.87, 0.895, 23.316], [2.732, 9.646, 23.022], [0.046, 9.654, 16.974], [5.496, 0.897, 24.782], [9.894, 3.048, 20.887], [5.711, 9.784, 20.587], [8.306, 7.888, 24.843], [1.462, 4.413, 21.212], [7.982, 2.647, 23.029], [3.056, 7.899, 24.841], [2.162, 0.576, 18.595], [4.203, 2.647, 24.42], [1.689, 7.739, 21.157], [1.617, 0.895, 23.316], [6.395, 7.594, 21.074], [3.056, 0.894, 24.841], [0.51, 2.673, 19.433], [0.205, 9.646, 22.83], [5.497, 7.896, 24.787], [9.673, 8.251, 13.517], [4.346, 4.194, 18.231], [3.056, 4.399, 24.851], [4.205, 6.146, 24.42], [0.577, 6.135, 20.684], [5.455, 9.641, 22.827], [6.361, 1.038, 18.693], [5.643, 9.185, 18.594], [6.678, 4.509, 21.162], [0.212, 6.141, 22.837], [5.375, 3.732, 11.91], [0.246, 0.89, 24.79], [7.979, 9.643, 23.033], [2.923, 5.346, 17.039], [7.807, 7.674, 13.207], [0.342, 5.308, 16.671], [1.038, 4.072, 14.62], [9.363, 7.457, 20.27], [8.397, 2.358, 17.547], [8.925, 4.147, 15.291], [6.799, 7.65, 16.772], [4.509, 2.887, 16.289], [5.93, 10.444, 17.707], [1.586, 5.954, 17.307], [6.136, 4.18, 15.015], [8.122, 9.612, 20.023], [1.734, 2.864, 13.91], [2.895, 8.453, 16.976], [2.164, 9.719, 16.386], [0.183, 9.448, 19.402], [4.159, 8.02, 16.346], [9.073, 8.481, 17.953], [9.264, 8.827, 19.474], [1.632, 7.421, 16.667], [1.236, 6.084, 18.779], [5.689, 2.729, 15.309], [7.016, 10.047, 16.742], [2.12, 1.91, 15.094], [6.864, 1.97, 15.825]]}, "structure_after_r2SCAN": {"cell_angstrom": [10.5, 10.5, 30.0], "elements": "Si O Si O O Si Si O Si O O O O Si O Si O O O O Si O Si O O Si Si Si O O O O Si O O Si O O O Si O O O Si O Si O O O O O O O Si Si O O O O O O O Si Si Si O Si O O Si O O Hf Hf Hf Hf Hf O O O Hf Hf O Hf Hf O O O O O O Hf O O O O O O Hf Hf O Hf O O O O O O Hf O O O Hf O Hf O Hf Hf O O O O O Hf O Hf O O O O O Hf Hf O Hf Hf O O O O O O O O O O O O O La O La O P P O O P P O O O O P O O P O O O", "tags": "11110010100100000000010111100001010100101010001010110011000111111111001122212222211122112112121211111212111212122212112122121212122112212111212211111111111111111111111111", "positions_angstrom": [[7.802, 5.088, 8.818], [3.073, 3.625, 13.497], [3.163, 0.885, 10.612], [3.507, 1.636, 12.021], [0.617, 8.298, 5.641], [5.634, 7.336, 8.321], [6.697, 4.661, 11.621], [6.863, 6.361, 8.771], [8.671, 9.793, 10.924], [8.092, 10.269, 7.717], [0.619, 5.64, 5.776], [4.934, 7.93, 9.621], [3.835, 1.949, 5.15], [0.667, 4.243, 6.607], [4.625, 6.351, 7.495], [8.202, 0.136, 6.123], [4.425, 3.103, 7.392], [7.179, 9.641, 5.311], [0.771, 4.534, 8.205], [8.822, 2.155, 8.351], [4.677, 1.736, 8.23], [7.46, 4.278, 10.233], [8.435, 2.931, 6.984], [5.502, 8.518, 12.141], [7.41, 6.279, 15.278], [1.621, 7.524, 11.04], [4.29, 2.828, 12.724], [1.352, 7.004, 6.237], [7.817, 1.752, 6.0], [5.42, 7.312, 5.149], [9.778, 3.491, 6.284], [1.733, 8.618, 9.859], [3.579, 0.453, 5.794], [7.641, 4.536, 12.969], [2.006, 3.444, 6.174], [6.881, 7.702, 11.884], [9.753, 10.49, 5.642], [1.272, 7.04, 7.87], [6.186, 3.648, 18.444], [5.799, 8.831, 5.715], [3.851, 9.96, 10.803], [2.869, 7.014, 5.688], [0.892, 2.341, 12.864], [7.788, 0.97, 8.766], [6.238, 1.427, 8.554], [0.658, 9.84, 6.138], [9.282, 5.806, 8.843], [2.009, 0.063, 5.584], [9.925, 9.691, 9.929], [0.725, 9.852, 7.748], [7.866, 0.572, 10.325], [7.735, 8.452, 10.713], [3.978, 0.544, 7.372], [3.627, 3.347, 5.996], [10.304, 5.022, 15.1], [1.663, 0.677, 10.015], [5.976, 8.555, 7.308], [4.214, 4.76, 5.397], [7.401, 4.099, 7.507], [10.112, 6.312, 14.258], [9.119, 9.872, 12.453], [3.919, 1.89, 9.619], [7.564, 4.888, 14.545], [0.425, 5.966, 8.837], [4.328, 8.446, 11.018], [6.321, 6.215, 11.516], [0.895, 9.885, 9.354], [0.71, 7.952, 12.276], [4.566, 9.791, 5.233], [4.319, 6.324, 5.893], [3.176, 7.413, 11.519], [0.988, 6.191, 10.332], [6.802, 4.462, 23.355], [9.389, 2.708, 24.453], [4.139, 9.711, 24.446], [2.894, 1.362, 16.814], [9.392, 9.708, 24.451], [8.242, 0.962, 24.879], [5.393, 6.209, 22.87], [2.671, 6.21, 23.066], [1.555, 4.461, 23.357], [7.643, 6.154, 20.338], [7.249, 6.296, 18.54], [2.418, 2.16, 19.908], [9.388, 6.207, 24.452], [5.433, 4.464, 24.83], [10.003, 0.944, 17.016], [3.965, 0.459, 20.357], [0.183, 7.963, 24.819], [4.36, 5.889, 19.408], [5.147, 2.138, 13.99], [1.556, 7.962, 23.349], [2.783, 8.549, 18.53], [8.241, 4.461, 24.881], [4.609, 0.37, 17.004], [0.182, 4.457, 24.827], [8.249, 2.602, 19.938], [2.741, 2.938, 18.023], [4.413, 6.731, 21.095], [6.189, 2.75, 20.315], [1.521, 0.88, 21.231], [6.804, 7.956, 23.351], [4.178, 3.261, 20.061], [2.668, 2.713, 23.069], [6.537, 1.002, 21.318], [9.849, 9.048, 15.302], [3.984, 8.564, 20.888], [0.144, 2.703, 22.871], [2.289, 9.67, 20.229], [7.923, 6.207, 23.059], [9.342, 5.002, 20.643], [5.39, 2.719, 22.87], [6.806, 0.961, 23.351], [2.668, 9.712, 23.058], [0.018, 9.638, 16.954], [5.432, 0.963, 24.818], [9.887, 3.087, 20.889], [5.654, 9.855, 20.604], [8.242, 7.954, 24.879], [1.406, 4.469, 21.254], [7.918, 2.713, 23.064], [2.992, 7.965, 24.876], [2.135, 0.607, 18.621], [4.139, 2.713, 24.456], [1.604, 7.813, 21.203], [1.553, 0.961, 23.352], [6.359, 7.646, 21.108], [2.992, 0.96, 24.877], [0.49, 2.736, 19.428], [0.141, 9.712, 22.866], [5.433, 7.962, 24.822], [9.681, 8.24, 13.484], [4.316, 4.22, 18.23], [2.992, 4.464, 24.886], [4.141, 6.212, 24.455], [0.53, 6.192, 20.711], [5.391, 9.707, 22.863], [6.302, 1.067, 18.753], [5.588, 9.223, 18.619], [6.626, 4.579, 21.192], [0.148, 6.206, 22.872], [5.341, 3.748, 11.91], [0.182, 0.956, 24.825], [7.915, 9.708, 23.069], [2.85, 5.367, 17.078], [7.843, 7.597, 13.153], [0.267, 5.367, 16.692], [1.039, 4.068, 14.725], [9.324, 7.511, 20.3], [8.39, 2.37, 17.524], [8.892, 4.161, 15.289], [6.759, 7.691, 16.778], [4.456, 2.94, 16.282], [5.895, 10.484, 17.746], [1.519, 5.992, 17.334], [6.105, 4.223, 15.02], [8.07, 9.648, 20.021], [1.71, 2.895, 13.928], [2.854, 8.481, 17.018], [2.153, 9.749, 16.407], [0.137, 9.503, 19.435], [4.123, 8.03, 16.413], [9.046, 8.502, 17.973], [9.227, 8.874, 19.487], [1.584, 7.461, 16.7], [1.164, 6.126, 18.806], [5.643, 2.777, 15.31], [7.002, 10.096, 16.804], [2.11, 1.896, 15.074], [6.799, 2.015, 15.865]]}, "run_times": ["melt and quench of 2 cells with the learned potential PET-MAD, 64 runs (170 atoms): 2,454 to 5,757 s each on 4 vCPUs (AMD EPYC, Intel Xeon).", "r²SCAN relaxation, 128 runs (170 atoms): 108 to 1,222 s each on 16 vCPUs (AMD EPYC, Intel Xeon).", "HSE06 single point, 4 runs (170 atoms): 408 to 921 s each on 16 vCPUs (AMD EPYC, Intel Xeon)."]}